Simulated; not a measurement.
{"material": "amorphous BTaO₄ on GaN", "family": "amorphous insulators on GaN and silicon carbide", "design": {"channel": "GaN", "host": "Ta", "guest": "B", "share": 0.5, "nitrogen": 0}, "what": "one cell of amorphous BTaO₄", "formula": "Ta18B18O72", "method": "Quenched from the melt with the learned potential PET-MAD, which also gave the vibrations, and relaxed with its cell in r²SCAN (our DFT code). The gap with vibrations is from one snapshot, so its difference from the gap at rest is noisy. A gap is at Γ. It passes over one filled level for every 20 anions, and up to as many empty ones that are spread over fewer than ten atoms. The optical permittivity is from r²SCAN in VASP.", "check_against_measurements": {"summary": "Barriers for holes were compared with 18 photoemission values from three groups, mostly of simple oxides on GaN. A change of insulator within one group's values was 0.63 eV off, against 1.03 eV for predicting no change, but among the metal oxides alone it was hardly better than predicting no change. Barriers for electrons failed the same check (1.6 eV off, no better than no change), and oxynitrides, the interface's own dipole and the other properties are unchecked.", "properties": {"barrier for holes": {"bar": "missed, with an error in a change of 0.63 eV, where 0.5 was allowed and predicting no change gives 1.03", "least_change_taken_as_resolved": "0.65 eV"}}, "failed": {"barrier for electrons": "an error in a change of 1.63 eV, against a bar of 0.50 and 1.60 for predicting no change"}}, "known_limit": "Against 12 measured cases on GaN and SiC, ten of this method's conduction edges were within about 0.8 eV, as often high as low. MgO's was about 3 eV too low, and that of an oxide of Al and Ti 1.5 eV too high. So a change in the barrier for electrons between insulators was no better than predicting none.", "caveats": ["By our own rule, a cell is partly crystallised if its cations' strongest Bragg peak is over half a perfect crystal's. Glassy ones have 0.15 to 0.4 of it, and some lie between.", "The hybrid's gaps of these glasses can miss those of real films by about 2 eV either way. Silica's is 9.9 eV against a measured 8.9 (Afanas'ev and Stesmans, 2000), and MgO's barriers on GaN are 2.3 eV for holes and 0.1 for electrons, against a measured 1.2 and 2.8 (Supardan and colleagues, 2019)."], "quench_ps": 13.8, "partly_crystallised": false, "density_g_cm3": 4.667, "optical_permittivity_zz": 2.996, "gap_ev": {"r2scan": 4.023, "hse06": 5.099, "dielectric_dependent_pbe0": 6.662, "dielectric_dependent_pbe0_with_vibrations": 6.567}, "cations": {"B": {"anions_around": 3.0, "median_bond_angstrom": 1.369}, "Ta": {"anions_around": 5.222, "median_bond_angstrom": 1.926}}, "largest_force_left_ev_angstrom": 0.022, "structure_from_learned_potential": {"lattice_angstrom": [[11.733, 0.0, 0.0], [0.0, 11.733, 0.0], [0.0, 0.0, 11.733]], "sites_fractional": [["Ta", 0.919, 0.1201, 0.9634], ["O", 0.3852, 0.8998, 0.0394], ["O", 0.3191, 0.137, 0.321], ["Ta", 0.0092, 0.7634, 0.4992], ["B", 0.6991, 0.903, 0.3101], ["Ta", 0.8165, 0.4563, 0.1814], ["O", 0.0586, 0.0059, 0.4954], ["Ta", 0.4527, 0.5141, 0.922], ["B", 0.7975, 0.0457, 0.4161], ["O", 0.8275, 0.8252, 0.8937], ["B", 0.8313, 0.9161, 0.8156], ["O", 0.9492, 0.1368, 0.6092], ["O", 0.773, 0.2783, 0.5466], ["B", 0.3203, 0.7277, 0.3601], ["B", 0.7591, 0.6344, 0.6156], ["B", 0.5606, 0.1673, 0.8096], ["Ta", 0.3234, 0.8181, 0.9108], ["O", 0.0174, 0.6557, 0.9861], ["B", 0.1418, 0.7844, 0.7342], ["O", 0.8935, 0.0087, 0.8387], ["O", 0.7947, 0.2101, 0.9482], ["O", 0.5416, 0.9006, 0.5887], ["O", 0.5505, 0.595, 0.0322], ["Ta", 0.7034, 0.8755, 0.5731], ["O", 0.1408, 0.4197, 0.2144], ["O", 0.7606, 0.3885, 0.0528], ["B", 0.4195, 0.0284, 0.7504], ["O", 0.1376, 0.4579, 0.4797], ["O", 0.6319, 0.253, 0.7846], ["O", 0.1609, 0.9586, 0.2915], ["O", 0.0339, 0.1847, 0.8676], ["O", 0.3277, 0.0275, 0.6815], ["O", 0.6147, 0.7234, 0.8044], ["O", 0.8577, 0.9937, 0.0588], ["Ta", 0.7863, 0.8543, 0.0706], ["O", 0.6392, 0.9155, 0.9993], ["O", 0.0691, 0.793, 0.3561], ["O", 0.1779, 0.782, 0.9755], ["O", 0.1059, 0.19, 0.3401], ["B", 0.4832, 0.3305, 0.4571], ["O", 0.5526, 0.4139, 0.5035], ["O", 0.7334, 0.5113, 0.8637], ["O", 0.34, 0.4731, 0.0399], ["O", 0.702, 0.8483, 0.2078], ["Ta", 0.1943, 0.0685, 0.4122], ["O", 0.5437, 0.1341, 0.921], ["O", 0.7513, 0.4229, 0.3333], ["O", 0.3429, 0.5162, 0.6163], ["O", 0.2763, 0.6509, 0.4348], ["B", 0.6504, 0.6172, 0.0823], ["O", 0.7257, 0.6929, 0.0222], ["O", 0.0017, 0.1716, 0.0929], ["B", 0.0875, 0.7262, 0.926], ["O", 0.6472, 0.8551, 0.4028], ["O", 0.925, 0.5688, 0.1405], ["Ta", 0.2989, 0.3938, 0.1699], ["O", 0.1052, 0.7902, 0.6225], ["O", 0.9521, 0.4103, 0.5344], ["O", 0.2245, 0.1442, 0.5551], ["O", 0.9188, 0.7708, 0.1183], ["O", 0.8356, 0.3383, 0.7682], ["O", 0.0675, 0.7362, 0.811], ["B", 0.3843, 0.5041, 0.7259], ["O", 0.5136, 0.0804, 0.1423], ["O", 0.6894, 0.7118, 0.5689], ["O", 0.8701, 0.8285, 0.5115], ["O", 0.7663, 0.9041, 0.7189], ["O", 0.743, 0.0231, 0.5161], ["Ta", 0.5099, 0.0003, 0.0049], ["Ta", 0.7111, 0.4061, 0.4835], ["Ta", 0.0757, 0.2683, 0.203], ["Ta", 0.7121, 0.3528, 0.8922], ["O", 0.0667, 0.3031, 0.7093], ["O", 0.5559, 0.3899, 0.9358], ["B", 0.2504, 0.1132, 0.6633], ["Ta", 0.4671, 0.9032, 0.4435], ["O", 0.3356, 0.4803, 0.3051], ["B", 0.9692, 0.0795, 0.5093], ["O", 0.7577, 0.0042, 0.3146], ["B", 0.9561, 0.6656, 0.0849], ["O", 0.4272, 0.9543, 0.8433], ["O", 0.6918, 0.5708, 0.1786], ["O", 0.256, 0.7811, 0.2784], ["B", 0.1022, 0.2164, 0.779], ["O", 0.5392, 0.2469, 0.3966], ["O", 0.4938, 0.5303, 0.7585], ["B", 0.0284, 0.4912, 0.503], ["O", 0.9305, 0.3478, 0.2214], ["O", 0.5135, 0.0223, 0.3548], ["O", 0.3179, 0.9534, 0.4595], ["O", 0.2456, 0.823, 0.764], ["O", 0.7583, 0.5254, 0.5726], ["O", 0.5012, 0.1092, 0.7277], ["O", 0.1999, 0.1566, 0.7593], ["Ta", 0.917, 0.2932, 0.6434], ["O", 0.9939, 0.6033, 0.4947], ["O", 0.4321, 0.7614, 0.3726], ["O", 0.4339, 0.2999, 0.1931], ["Ta", 0.2926, 0.4897, 0.4649], ["Ta", 0.4631, 0.1645, 0.2747], ["B", 0.1624, 0.8452, 0.3039], ["O", 0.3207, 0.4715, 0.8181], ["O", 0.8998, 0.0989, 0.4163], ["O", 0.2224, 0.2517, 0.1281], ["O", 0.3911, 0.6831, 0.9094], ["O", 0.3699, 0.3406, 0.4695], ["O", 0.8294, 0.6592, 0.7051], ["Ta", 0.7451, 0.6734, 0.8477]]}, "structure_after_r2scan": {"lattice_angstrom": [[11.919, 0.372, 0.171], [0.372, 11.65, -0.099], [0.171, -0.099, 11.811]], "sites_fractional": [["Ta", 0.9151, 0.1085, 0.9561], ["O", 0.3862, 0.9128, 0.0342], ["O", 0.3135, 0.1284, 0.3211], ["Ta", 0.0178, 0.8005, 0.515], ["B", 0.6978, 0.921, 0.3073], ["Ta", 0.8152, 0.4583, 0.1708], ["O", 0.055, 0.9838, 0.4876], ["Ta", 0.4447, 0.5142, 0.9324], ["B", 0.792, 0.055, 0.4159], ["O", 0.8155, 0.8185, 0.8875], ["B", 0.825, 0.91, 0.813], ["O", 0.9623, 0.1438, 0.5949], ["O", 0.8003, 0.294, 0.5277], ["B", 0.3549, 0.71, 0.3693], ["B", 0.7597, 0.6419, 0.6143], ["B", 0.5604, 0.1723, 0.8042], ["Ta", 0.3245, 0.8298, 0.9117], ["O", 0.0552, 0.6565, 0.016], ["B", 0.1326, 0.8054, 0.7588], ["O", 0.895, 0.9932, 0.8347], ["O", 0.7905, 0.2042, 0.9414], ["O", 0.5437, 0.9077, 0.5834], ["O", 0.5412, 0.6, 0.0332], ["Ta", 0.7055, 0.8919, 0.5715], ["O", 0.1184, 0.4076, 0.2169], ["O", 0.7648, 0.3934, 0.0408], ["B", 0.4279, 0.034, 0.741], ["O", 0.1412, 0.4828, 0.5005], ["O", 0.632, 0.254, 0.7803], ["O", 0.1778, 0.9317, 0.2906], ["O", 0.0259, 0.1676, 0.8572], ["O", 0.347, 0.0316, 0.6627], ["O", 0.6006, 0.729, 0.7945], ["O", 0.8499, 0.9888, 0.052], ["Ta", 0.7767, 0.8544, 0.0639], ["O", 0.6362, 0.9213, 0.9884], ["O", 0.0986, 0.7746, 0.376], ["O", 0.1889, 0.7987, 0.9923], ["O", 0.0973, 0.1677, 0.3262], ["B", 0.4927, 0.3196, 0.4468], ["O", 0.56, 0.4002, 0.4909], ["O", 0.7161, 0.5105, 0.8558], ["O", 0.3329, 0.4791, 0.0537], ["O", 0.6953, 0.8693, 0.2025], ["Ta", 0.1971, 0.0528, 0.4002], ["O", 0.5378, 0.1437, 0.9146], ["O", 0.7593, 0.4437, 0.3307], ["O", 0.3386, 0.4909, 0.632], ["O", 0.3255, 0.6397, 0.4553], ["B", 0.6401, 0.6207, 0.0786], ["O", 0.7094, 0.6965, 0.0177], ["O", 0.0026, 0.1552, 0.0814], ["B", 0.1056, 0.7355, 0.9507], ["O", 0.6585, 0.8663, 0.4006], ["O", 0.9238, 0.5599, 0.1261], ["Ta", 0.2769, 0.3929, 0.1719], ["O", 0.0858, 0.8176, 0.6547], ["O", 0.9617, 0.4427, 0.5659], ["O", 0.2122, 0.1231, 0.547], ["O", 0.9043, 0.7623, 0.1099], ["O", 0.8339, 0.3343, 0.7631], ["O", 0.0741, 0.7478, 0.8402], ["B", 0.3783, 0.4896, 0.7402], ["O", 0.5091, 0.0875, 0.1325], ["O", 0.708, 0.7273, 0.5581], ["O", 0.872, 0.8529, 0.511], ["O", 0.758, 0.912, 0.7201], ["O", 0.7336, 0.0415, 0.5155], ["Ta", 0.506, 0.0088, 0.9932], ["Ta", 0.7153, 0.4165, 0.4767], ["Ta", 0.0679, 0.2527, 0.1931], ["Ta", 0.7069, 0.3519, 0.8885], ["O", 0.0686, 0.2958, 0.7129], ["O", 0.5541, 0.388, 0.9455], ["B", 0.2499, 0.0981, 0.6525], ["Ta", 0.4767, 0.8962, 0.438], ["O", 0.3006, 0.4708, 0.3123], ["B", 0.9698, 0.0726, 0.5028], ["O", 0.7499, 0.0221, 0.3139], ["B", 0.9621, 0.6597, 0.0849], ["O", 0.4275, 0.9645, 0.8363], ["O", 0.6851, 0.5731, 0.1717], ["O", 0.2817, 0.7504, 0.2899], ["B", 0.0974, 0.1997, 0.7733], ["O", 0.5451, 0.2328, 0.3807], ["O", 0.485, 0.5178, 0.7688], ["B", 0.034, 0.523, 0.533], ["O", 0.9202, 0.3349, 0.2078], ["O", 0.505, 0.01, 0.3382], ["O", 0.3238, 0.9385, 0.4521], ["O", 0.2338, 0.8479, 0.7785], ["O", 0.7424, 0.5319, 0.5767], ["O", 0.507, 0.1134, 0.7224], ["O", 0.1946, 0.1337, 0.751], ["Ta", 0.9266, 0.304, 0.6402], ["O", 0.0018, 0.6375, 0.5298], ["O", 0.4612, 0.7492, 0.3709], ["O", 0.4108, 0.2975, 0.2001], ["Ta", 0.2961, 0.4839, 0.4775], ["Ta", 0.4559, 0.1593, 0.2707], ["B", 0.1859, 0.8181, 0.3152], ["O", 0.3169, 0.4655, 0.8357], ["O", 0.8987, 0.0875, 0.4142], ["O", 0.2145, 0.2464, 0.1192], ["O", 0.3847, 0.686, 0.9058], ["O", 0.3804, 0.3327, 0.4643], ["O", 0.8202, 0.6571, 0.7088], ["Ta", 0.7262, 0.6736, 0.8445]]}, "run_times": ["r²SCAN and HSE06 on the channel's crystal in our DFT code (4 atoms): 11 s on 16 vCPUs (Intel Xeon).", "melt, quench and vibrations of the glass with PET-MAD, 6 runs (108 atoms): 2,777 to 2,928 s each on 4 vCPUs (AMD EPYC).", "r²SCAN relaxation of the glass in our DFT code, 6 runs (108 atoms): 196 to 463 s each on 16 vCPUs (AMD EPYC).", "levels of the glass in our DFT code, once with HSE06 and twice with dielectric-dependent PBE0, 6 runs (108 atoms): 207 to 938 s each on 16 vCPUs (AMD EPYC).", "melt and quench of the insulator on the channel with PET-MAD, 10 runs (291 atoms): 809 to 2,109 s each on 16 vCPUs (AMD EPYC, Intel Xeon).", "r²SCAN relaxation of the stack in our DFT code, 10 runs (381 atoms): 459 to 954 s each on 16 vCPUs (AMD EPYC, Intel Xeon)."]}